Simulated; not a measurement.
{"formula": "ScTa2Ga4", "space_group": "I4/mmm", "property": "relaxed structure and formation energy", "method": {"name": "r²SCAN", "program": "dft", "known_error": "On alloys and other crystals with few anions or none in our tests, it missed measured formation enthalpies by 0.05 eV per atom and volumes by 1.5% on average. Its competing phases and elements may have used any of our builds. Put on one zero, their energies agreed within 0.13 meV per atom in nine of ten, but about one magnetic run in fifty ended in another state."}, "notes": ["A learned potential took the relaxation's first steps, and DFT finished it. No distortion of lower symmetry was looked for, except any that an order of spins or orbitals brings, so the crystal may be unstable against one.", "The values with spin–orbit coupling rest on a further run, with no atom moved. All the others leave it out.", "The hull is built from a list of measured and predicted phases of these elements, in the same method. Most of those were relaxed by a learned potential and then loosely by DFT, which in a few left the potential's cell as it was.", "In our tests the cohesive energies of 22 transition metals missed by 0.4 eV per atom on average, and a compound carries its elements' errors in proportion.", "The states at the Fermi level are averaged over about 0.1 eV.", "The formation energy is relative to hcp Sc (ferromagnetic in r²SCAN, unlike the real metal; the moments lower that metal by about 40 meV per Sc atom), bcc Ta and α-Ga.", "Our list of phases has no other structure of this formula, so none was compared."], "structure": {"cell": {"a": 6.6, "c": 5.497}, "sites": [["Sc", "2a", 0, 0, 0], ["Ta", "4d", 0, 0.5, 0.25], ["Ga", "8h", 0.3015, 0.3015, 0]], "relaxed_in": "r²SCAN", "before_relaxation": {"source": "a guess, made by putting other elements into another crystal's structure, and relaxing or resizing it with learned potentials", "space_group": "I4/mmm", "cell": {"a": 6.596, "c": 5.495}, "sites": [["Sc", "2a", 0, 0, 0], ["Ta", "4d", 0, 0.5, 0.25], ["Ga", "8h", 0.3031, 0.3031, 0]]}}, "values": {"formation_energy_eV_per_atom": -0.42, "energy_above_hull_meV_per_atom": 38, "cohesive_energy_eV_per_atom": 4.89, "band_gap_eV": 0.0, "states_at_fermi_level_per_eV_per_atom": 0.34, "unenhanced_sommerfeld_coefficient_mJ_per_K2_per_mol_of_atoms": 0.8, "density_g_per_cm3": 9.51, "volume_Å3_per_atom": 17.1, "magnetic_order": "none", "formation_energy_with_spin_orbit_eV_per_atom": -0.422, "band_gap_with_spin_orbit_eV": 0.0, "states_at_fermi_level_with_spin_orbit_per_eV_per_atom": 0.34, "dimensions_of_bonding": 3, "is_polar": false, "nearest_neighbours_Å": {"Ga–Ga": 2.62, "Ta–Ta": 2.75, "Sc–Ga": 2.81}, "neighbours": {"Sc": "12 Ga (4 at 2.81 and 8 at 3.31 Å) and 8 Ta at 3.57 Å", "Ta": "2 Ta at 2.75 Å, 8 Ga at 2.75 Å and 4 Sc at 3.57 Å", "Ga": "4 Ga (2 at 2.62 and 2 at 2.91 Å), 4 Ta at 2.75 Å and 3 Sc (1 at 2.81 and 2 at 3.31 Å)"}, "lowest_mixture_of_other_formulas": [{"formula": "Ta3Ga2", "space_group": "P4/mbm", "share_of_atoms": 0.476, "formation_energy_eV_per_atom": -0.364, "structure_is_from": "the Materials Project"}, {"formula": "ScGa3", "space_group": "Pm-3m", "share_of_atoms": 0.381, "formation_energy_eV_per_atom": -0.513, "structure_is_from": "the Materials Project"}, {"formula": "ScGa2", "space_group": "Imma", "share_of_atoms": 0.143, "formation_energy_eV_per_atom": -0.624, "structure_is_from": "the Materials Project"}], "energy_above_that_mixture_meV_per_atom": 38}, "notes_on_the_results": {"notes": ["The relaxed crystal is itself among the listed phases, one built by analogy with a form of ScV₂Ga₄.", "No lower state came from starting with parallel spins."]}, "run_times": {"relaxation_and_ground_state": ["The learned potential PET-MAD, first guess at the structure, which DFT may not use (7 atoms): 12 s on 4 vCPUs (AMD EPYC).", "r²SCAN single point, 5 runs (7 atoms): from 8 s (256 k-points, light settings) to 13 s (256 k-points, spin-polarised, light settings) on 4 vCPUs (Intel Xeon), summing to 54 s.", "r²SCAN relaxation (7 atoms, 7×7×7 k-mesh, 5 steps): 16 s on 4 vCPUs (Intel Xeon).", "r²SCAN relaxation (7 atoms, 9×9×9 k-mesh, 4 steps): 11 s on 16 vCPUs (Intel Xeon).", "r²SCAN single point with band energies (7 atoms, 360 k-points, bands at 163 k-points): 22 s on 4 vCPUs (Intel Xeon).", "r²SCAN single point with density of states (7 atoms, 192 k-points, 1,536-point k-mesh for the density of states): 21 s on 4 vCPUs (Intel Xeon).", "r²SCAN+SOC single point with density of states (7 atoms, 192 k-points, 1,536-point k-mesh for the density of states): 37 s on 16 vCPUs (Intel Xeon).", "Together these used 21 vCPU-minutes."]}}